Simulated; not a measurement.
{"formula": "Rh2TiSb", "space_group": "I4/mmm", "property": "Bader charges", "method": {"name": "r²SCAN, with Bader's analysis of the density", "program": "our DFT code", "known_error": "In our tests on over 100 crystals, our DFT code's and VASP's mean charges of an element differed by 0.01 e in the median, and by about 0.3 e at most, in perchlorates, where our DFT code's match a calculation with all the electrons."}, "notes": ["A Bader charge is not an oxidation state: in a salt it's usually smaller, and in an alloy it also counts how the atoms share the space.", "Our own script averages the atoms' charges, and gives any maximum of the density on a bond between two like atoms of a non-metal or metalloid to those atoms.", "Electrons between the atoms, as in an electride, count as an atom's unless the density has a maximum there.", "The values leave out spin–orbit coupling."], "caution": "The crystal's structure or ground state is in some doubt; see the notes after the results.", "values": {"mean_charges_e": {"Rh": -0.72, "Ti": 1.44, "Sb": 0.01}, "mean_basin_volumes_Å3": {"Rh": 17.2, "Ti": 9.6, "Sb": 18.3}}, "structure": {"cell": {"a": 4.04, "c": 7.632}, "sites": [["Rh", "4d", 0, 0.5, 0.25], ["Ti", "2a", 0, 0, 0], ["Sb", "2b", 0, 0, 0.5]], "relaxed_in": "r²SCAN", "starting_structure": "a calculated one from the Alexandria database"}, "ground_state": {"method": "r²SCAN", "program": "our DFT code", "energy_above_hull_meV_per_atom": 122, "magnetic_order": "antiferromagnetic", "kind_of_order_is_decided_in_this_method": false}, "notes_on_the_results": {"notes": ["The remaining notes are on the crystal's structure and ground state.", "The magnetic order is undecided, since the lowest states are too close to rank with confidence. Only some starts reach its moments, and DFT often gives such a metal moments that the real one lacks, so this one's may not be real."]}, "run_times": {"this_property": ["Our DFT code, r²SCAN single point with Bader charges (8 atoms, 1,728 k-points, spin-polarised): 83 s on 16 vCPUs (Intel Xeon)."]}}